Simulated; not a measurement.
{"formula": "Ba2AuZn6Ga", "space_group": "C2/m", "property": "Mössbauer parameters", "of": {"nucleus": "197Au"}, "method": {"name": "r²SCAN", "program": "dft", "known_error": "Those of linear gold(I) were 11 to 38% too small, and those of square-planar gold(III) up to 1.9 mm/s off, most of all where the measured one is near zero."}, "notes": ["Spin–orbit coupling is left out, which can move the gradients at and beside Au. In our tests it moved some heavy elements' by next to nothing, and Bi's in Bi₂Se₃ by over half.", "Where the asymmetry is near 1, the signs and Vzz's axis say little.", "The line was fitted to shifts from −1.47 to +2.45 mm/s, so one outside that range may be further off."], "values": {"sites": {"Au": {"isomer_shift_mm_per_s": null, "quadrupole_splitting_mm_per_s": 1.0, "Vzz_1e21_V_per_m2": 8.51, "asymmetry": 0.83, "Vzz_axis": "at 66° to its shortest bond (to Zn)"}}}, "structure": {"cell": {"a": 12.32, "b": 6.211, "c": 7.595, "beta": 128.37}, "sites": [["Ba", "4i", 0.2322, 0, 0.8278], ["Au", "2a", 0, 0, 0], ["Zn", "4i", 0.248, 0, 0.3647], ["Zn", "8j", 0.0654, 0.2774, 0.295], ["Ga", "2d", 0, 0.5, 0.5]], "relaxed_in": "r²SCAN", "starting_structure": "a calculated one from the Alexandria database"}, "ground_state": {"method": "r²SCAN", "program": "dft", "energy_above_hull_meV_per_atom": 99, "magnetic_order": "none"}, "notes_on_the_results": {"notes": ["The parameters are for atoms at rest. Velocities are for the γ ray of 77.3 keV. The splitting has the sign of eQVzz, for the ground level's tabulated quadrupole moment Q of +547 mb (Stone, IAEA, INDC(NDS)-0833, 2021).", "At Au the isomer shift comes out as +3.50 mm/s.", "By Löwdin's projections in the DFT code, Au's d orbitals hold 9.71 electrons, and dxy + dx²−y² − (dxz + dyz)/2 − dz² is −0.03, with z along the axis of Vzz. These counts move charge from anions to cations, so they compare only between sites with like neighbours, and to about 0.03 electron. A positive imbalance makes Vzz more positive, but uneven p orbitals, which aren't counted, often outweigh it.", "The isomer shift is against a source in Pt, from the density at the nucleus by a straight line that is fitted to the measured shifts of 12 sites. It misses those by nearly a fifth of their range, so the shift isn't given as a value."]}, "run_times": {"this_property": ["r²SCAN single point with electric field gradients (10 atoms, 1,764 k-points): 30 s on 16 vCPUs (Intel Xeon).", "r²SCAN single point with electric field gradients on a coarser k-mesh as a check (10 atoms, 800 k-points): 2.0 min on 4 vCPUs (Intel Xeon).", "r²SCAN single point (10 atoms, 384 k-points): 66 s on 16 vCPUs (Intel Xeon).", "Together these used 33 vCPU-minutes."]}}